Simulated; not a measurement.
{"material": "ZnO/Mg₀.₀₆₂₅Cd₀.₂₅Zn₀.₆₈₇₅O on ZnO(0001)", "family": "junctions of wurtzite nitrides and oxides", "design": {"substrate": "ZnO", "face": "0001", "first": "ZnO", "second": "Mg0.0625Cd0.25Zn0.6875O"}, "junction": "ZnO/Mg₀.₀₆₂₅Cd₀.₂₅Zn₀.₆₈₇₅O on ZnO(0001)", "substrate": "ZnO", "face": "0001", "method": "VASP. Each layer is strained to the substrate's lattice and relaxed in r²SCAN+rVV10. Its band edges are HSE06's, plus the shift that spin–orbit coupling gives the valence edge in r²SCAN. A superlattice of the two, relaxed in r²SCAN, lines them up. An alloy's conduction edge is the centre of its lowest unfolded valley.", "check_against_measurements": {"summary": "Against ten measured wurtzite junctions, all with GaN or ZnO as one side, changes in the barrier for holes were worse than predicting none. That comes from ScAlN on GaN, which missed a second-hand value (Jin et al., 2020, as quoted by Lonergan et al., 2026) by 0.79 eV. Our DFT code gives the same barrier within 0.01, and the cause is unchecked. Scandium was left out of these rules after that was seen. The other nine missed by 0.07 on average, where their measured barriers average only 0.11 and none is over 0.25, so they miss the bar too. Of four barriers for electrons, two came out at about half the measured value, and one at over twice it. Larger barriers are unchecked, and the gaps weren't scored.", "properties": {"barrier for electrons": {"bar": "missed, with only four measured junctions against the six needed, which were 0.18 eV off on barriers that average 0.33", "least_change_taken_as_resolved": "0.35 eV"}, "barrier for holes": {"bar": "missed, with an error in a change of 0.25 eV, or 0.09 without one junction with scandium, where predicting no change has 0.17 and the bar is half of that", "least_change_taken_as_resolved": "0.35 eV"}}, "failed": {"barrier for holes, counting one junction with scandium, which was then left out of the family": "an error in a change of 0.25 eV, against a bar of 0.09 and 0.17 for predicting no change"}}, "limits": "The atoms are at rest and the interfaces abrupt. Each layer is taken as coherent and uniform, whether or not it could be grown so. This method's gaps are mostly too small, by up to about 0.3 eV in cubic III–V compounds, 0.5 in cubic II–VI ones and 0.9 in ZnO, so it can close a narrow gap that is really open. On this polar face the layers' polarisation gives them fields. The barriers are the steps at the interfaces, without those. An alloy's small cell can split its top valence bands without any strain, which lifts its valence edge. The small cell also mixes the valleys, so the conduction edge can lie 0.3 eV above the cell's lowest level, and is then uncertain by about 0.1. The line-up is the mean over two cuts of the alloy's cell, of which the first is shown.", "definition": "A barrier is the step in energy that a carrier meets in passing from the first layer into the second, as the mean of the superlattice's two interfaces. For electrons it is the second layer's conduction edge less the first's, and for holes the first layer's valence edge less the second's.", "barriers_eV": {"HSE06": {"electrons": -0.462, "holes": -0.053}, "HSE06 with spin–orbit coupling": {"electrons": -0.462, "holes": -0.043}}, "alignment_as_calculated": "of type I, with both carriers in the second layer, though its smaller barrier is near enough to zero for the method's error to change the type", "fields_along_0001_in_the_superlattices_layers_MV_per_cm": [4.1, -4.7], "first_layer": {"material": "ZnO", "cell": "four atoms", "unstrained_a_by_Vegards_law_A": 3.228, "mean_strain_in_plane_percent": 0.0, "strain_along_growth_axis_percent": -0.02, "mean_tensile_stress_in_plane_GPa": -0.1, "mean_bond_lengths_A": {"Zn–O": 1.97}, "band_gap_eV": {"HSE06": 2.491, "HSE06 with spin–orbit coupling": 2.472}, "HSE06_valleys_above_conduction_edge_eV": {"Γ": [-0.0], "U": [4.82, 4.82, 4.82], "M": [5.35, 5.35, 5.35], "K": [6.86]}, "r2SCAN_splitting_of_top_two_valence_bands_eV": 0.036, "structure_before_relaxing": {"cell_A": [[3.228, 0.0, 0.0], [-1.614, 2.796, 0.0], [0.0, 0.0, 5.214]], "symbols": ["Zn", "O", "Zn", "O"], "positions_A": [[0.0, 1.864, 1.304], [0.0, 1.864, 3.259], [1.614, 0.932, 3.91], [1.614, 0.932, 0.652]]}, "structure_after_relaxing": {"cell_A": [[3.228, 0.0, 0.0], [-1.614, 2.796, 0.0], [0.0, 0.0, 5.213]], "symbols": ["Zn", "O", "Zn", "O"], "positions_A": [[0.0, 1.864, 1.293], [-0.0, 1.864, 3.268], [1.614, 0.932, 3.899], [1.614, 0.932, 0.662]]}}, "second_layer": {"material": "Mg0.0625Cd0.25Zn0.6875O", "cell": "one special quasirandom structure of 32 atoms", "unstrained_a_by_Vegards_law_A": 3.321, "mean_strain_in_plane_percent": -2.8, "strain_along_growth_axis_percent": 2.76, "mean_tensile_stress_in_plane_GPa": -4.9, "mean_bond_lengths_A": {"Cd–O": 2.155, "Mg–O": 1.96, "Zn–O": 1.968}, "band_gap_eV": {"HSE06": 1.977, "HSE06 with spin–orbit coupling": 1.968}, "HSE06_valleys_above_conduction_edge_eV": {"Γ": [0.0], "U": [4.69, 4.63, 4.71], "M": [5.11, 5.08, 5.1], "K": [6.15]}, "r2SCAN_splitting_of_top_two_valence_bands_by_strain_and_the_cells_low_symmetry_eV": 0.024, "structure_before_relaxing": {"cell_A": [[6.456, 0.0, 0.0], [-3.228, 5.591, 0.0], [0.0, 0.0, 10.921]], "symbols": ["Cd", "O", "Zn", "O", "Zn", "O", "Mg", "O", "Zn", "O", "Zn", "O", "Cd", "O", "Zn", "O", "Zn", "O", "Zn", "O", "Zn", "O", "Cd", "O", "Zn", "O", "Zn", "O", "Cd", "O", "Zn", "O"], "positions_A": [[0.0, 1.864, 1.365], [0.0, 1.864, 3.413], [1.614, 0.932, 4.095], [1.614, 0.932, 0.683], [0.0, 1.864, 6.825], [0.0, 1.864, 8.873], [1.614, 0.932, 9.555], [1.614, 0.932, 6.143], [-1.614, 4.659, 1.365], [-1.614, 4.659, 3.413], [0.0, 3.727, 4.095], [0.0, 3.727, 0.683], [-1.614, 4.659, 6.825], [-1.614, 4.659, 8.873], [0.0, 3.727, 9.555], [0.0, 3.727, 6.143], [3.228, 1.864, 1.365], [3.228, 1.864, 3.413], [4.842, 0.932, 4.095], [4.842, 0.932, 0.683], [3.228, 1.864, 6.825], [3.228, 1.864, 8.873], [4.842, 0.932, 9.555], [4.842, 0.932, 6.143], [1.614, 4.659, 1.365], [1.614, 4.659, 3.413], [3.228, 3.727, 4.095], [3.228, 3.727, 0.683], [1.614, 4.659, 6.825], [1.614, 4.659, 8.873], [3.228, 3.727, 9.555], [3.228, 3.727, 6.143]]}, "structure_after_relaxing": {"cell_A": [[6.456, 0.0, 0.0], [-3.228, 5.591, 0.0], [0.0, 0.0, 11.032]], "symbols": ["Cd", "O", "Zn", "O", "Zn", "O", "Mg", "O", "Zn", "O", "Zn", "O", "Cd", "O", "Zn", "O", "Zn", "O", "Zn", "O", "Zn", "O", "Cd", "O", "Zn", "O", "Zn", "O", "Cd", "O", "Zn", "O"], "positions_A": [[0.076, 1.857, 1.543], [-0.015, 1.833, 3.673], [1.632, 0.897, 4.191], [1.74, 0.904, 0.537], [0.004, 1.881, 6.81], [0.128, 1.952, 8.807], [1.634, 0.983, 9.614], [1.619, 1.0, 6.138], [-1.598, 4.696, 1.342], [-1.618, 4.683, 3.335], [-0.032, 3.753, 4.102], [0.009, 3.822, 0.64], [-1.655, 4.613, 7.027], [-1.628, 4.665, 9.182], [0.004, 3.704, 9.722], [-0.024, 3.65, 6.026], [3.201, 1.85, 1.454], [3.198, 1.83, 3.41], [4.785, 0.907, 4.172], [4.755, 0.879, 0.827], [3.213, 1.882, 6.84], [3.122, 1.971, 8.813], [4.849, 1.03, 9.719], [4.826, 1.03, 6.14], [1.613, 4.632, 1.432], [1.593, 4.656, 3.411], [3.235, 3.719, 4.013], [3.235, 3.709, 0.745], [1.64, 4.622, 6.965], [1.638, 4.554, 9.111], [3.232, 3.688, 9.8], [3.239, 3.603, 5.941]]}}, "superlattice_before_relaxing": {"cell_A": [[6.456, 0.0, 0.0], [-3.228, 5.591, 0.0], [0.0, 0.0, 32.187]], "symbols": ["Zn", "O", "Zn", "O", "Zn", "O", "Zn", "O", "Zn", "O", "Zn", "O", "Zn", "O", "Zn", "O", "Zn", "O", "Zn", "O", "Zn", "O", "Zn", "O", "Zn", "O", "Zn", "O", "Zn", "O", "Zn", "O", "Zn", "O", "Zn", "O", "Zn", "O", "Zn", "O", "Zn", "O", "Zn", "O", "Zn", "O", "Zn", "O", "Cd", "O", "Zn", "O", "Zn", "O", "Mg", "O", "Zn", "O", "Zn", "O", "Cd", "O", "Zn", "O", "Zn", "O", "Zn", "O", "Zn", "O", "Cd", "O", "Zn", "O", "Zn", "O", "Cd", "O", "Zn", "O", "Cd", "O", "Zn", "O", "Zn", "O", "Zn", "O", "Zn", "O", "Zn", "O", "Zn", "O", "Zn", "O"], "positions_A": [[0.0, 1.864, 1.293], [-0.0, 1.864, 3.268], [1.614, 0.932, 3.899], [1.614, 0.932, 0.662], [0.0, 1.864, 6.506], [-0.0, 1.864, 8.481], [1.614, 0.932, 9.112], [1.614, 0.932, 5.875], [0.0, 1.864, 11.719], [-0.0, 1.864, 13.694], [1.614, 0.932, 14.325], [1.614, 0.932, 11.088], [-1.614, 4.659, 1.293], [-1.614, 4.659, 3.268], [-0.0, 3.727, 3.899], [0.0, 3.727, 0.662], [-1.614, 4.659, 6.506], [-1.614, 4.659, 8.481], [-0.0, 3.727, 9.112], [0.0, 3.727, 5.875], [-1.614, 4.659, 11.719], [-1.614, 4.659, 13.694], [-0.0, 3.727, 14.325], [0.0, 3.727, 11.088], [3.228, 1.864, 1.293], [3.228, 1.864, 3.268], [4.842, 0.932, 3.899], [4.842, 0.932, 0.662], [3.228, 1.864, 6.506], [3.228, 1.864, 8.481], [4.842, 0.932, 9.112], [4.842, 0.932, 5.875], [3.228, 1.864, 11.719], [3.228, 1.864, 13.694], [4.842, 0.932, 14.325], [4.842, 0.932, 11.088], [1.614, 4.659, 1.293], [1.614, 4.659, 3.268], [3.228, 3.727, 3.899], [3.228, 3.727, 0.662], [1.614, 4.659, 6.506], [1.614, 4.659, 8.481], [3.228, 3.727, 9.112], [3.228, 3.727, 5.875], [1.614, 4.659, 11.719], [1.614, 4.659, 13.694], [3.228, 3.727, 14.325], [3.228, 3.727, 11.088], [0.076, 1.857, 17.182], [-0.015, 1.833, 19.312], [1.632, 0.897, 19.83], [1.74, 0.904, 16.176], [0.004, 1.881, 22.449], [0.128, 1.952, 24.446], [1.634, 0.983, 25.253], [1.619, 1.0, 21.777], [-1.598, 4.696, 16.981], [-1.618, 4.683, 18.974], [-0.032, 3.753, 19.741], [0.009, 3.822, 16.279], [-1.655, 4.613, 22.666], [-1.628, 4.665, 24.821], [0.004, 3.704, 25.361], [-0.024, 3.65, 21.664], [3.201, 1.85, 17.093], [3.198, 1.83, 19.049], [4.785, 0.907, 19.811], [4.755, 0.879, 16.466], [3.213, 1.882, 22.479], [3.122, 1.971, 24.452], [4.849, 1.03, 25.358], [4.826, 1.03, 21.779], [1.613, 4.632, 17.071], [1.593, 4.656, 19.05], [3.235, 3.719, 19.652], [3.235, 3.709, 16.384], [1.64, 4.622, 22.604], [1.638, 4.554, 24.75], [3.232, 3.688, 25.439], [3.239, 3.603, 21.58], [0.076, 1.857, 28.214], [-0.015, 1.833, 30.344], [1.632, 0.897, 30.862], [1.74, 0.904, 27.209], [-1.598, 4.696, 28.013], [-1.618, 4.683, 30.007], [-0.032, 3.753, 30.773], [0.009, 3.822, 27.311], [3.201, 1.85, 28.125], [3.198, 1.83, 30.081], [4.785, 0.907, 30.843], [4.755, 0.879, 27.499], [1.613, 4.632, 28.104], [1.593, 4.656, 30.082], [3.235, 3.719, 30.684], [3.235, 3.709, 27.416]]}, "superlattice_after_relaxing": {"cell_A": [[6.456, 0.0, 0.0], [-3.228, 5.591, 0.0], [0.0, 0.0, 32.187]], "symbols": ["Zn", "O", "Zn", "O", "Zn", "O", "Zn", "O", "Zn", "O", "Zn", "O", "Zn", "O", "Zn", "O", "Zn", "O", "Zn", "O", "Zn", "O", "Zn", "O", "Zn", "O", "Zn", "O", "Zn", "O", "Zn", "O", "Zn", "O", "Zn", "O", "Zn", "O", "Zn", "O", "Zn", "O", "Zn", "O", "Zn", "O", "Zn", "O", "Cd", "O", "Zn", "O", "Zn", "O", "Mg", "O", "Zn", "O", "Zn", "O", "Cd", "O", "Zn", "O", "Zn", "O", "Zn", "O", "Zn", "O", "Cd", "O", "Zn", "O", "Zn", "O", "Cd", "O", "Zn", "O", "Cd", "O", "Zn", "O", "Zn", "O", "Zn", "O", "Zn", "O", "Zn", "O", "Zn", "O", "Zn", "O"], "positions_A": [[-0.037, 1.87, 1.209], [-0.026, 1.869, 3.191], [1.584, 0.943, 3.865], [1.599, 0.924, 0.624], [-0.009, 1.867, 6.5], [0.014, 1.863, 8.47], [1.628, 0.932, 9.131], [1.603, 0.938, 5.837], [0.024, 1.856, 11.764], [0.021, 1.854, 13.738], [1.649, 0.91, 14.345], [1.635, 0.923, 11.1], [-1.655, 4.655, 1.274], [-1.644, 4.661, 3.235], [-0.023, 3.725, 3.867], [-0.036, 3.753, 0.602], [-1.617, 4.667, 6.496], [-1.595, 4.662, 8.466], [0.015, 3.726, 9.129], [-0.009, 3.729, 5.838], [-1.599, 4.644, 11.742], [-1.608, 4.634, 13.709], [0.022, 3.733, 14.365], [0.022, 3.716, 11.097], [3.202, 1.882, 1.257], [3.204, 1.877, 3.224], [4.822, 0.939, 3.864], [4.794, 0.925, 0.598], [3.22, 1.862, 6.498], [3.242, 1.858, 8.468], [4.858, 0.932, 9.131], [4.835, 0.936, 5.836], [3.251, 1.866, 11.738], [3.248, 1.87, 13.704], [4.847, 0.907, 14.347], [4.867, 0.925, 11.1], [1.593, 4.656, 1.252], [1.593, 4.661, 3.22], [3.199, 3.733, 3.895], [3.203, 3.735, 0.553], [1.6, 4.667, 6.499], [1.622, 4.662, 8.467], [3.243, 3.728, 9.101], [3.218, 3.731, 5.86], [1.643, 4.645, 11.74], [1.65, 4.633, 13.707], [3.248, 3.713, 14.419], [3.25, 3.72, 11.068], [0.024, 1.839, 17.126], [0.002, 1.836, 19.283], [1.65, 0.91, 19.804], [1.743, 0.853, 16.297], [0.022, 1.873, 22.46], [0.13, 1.949, 24.476], [1.633, 0.986, 25.271], [1.628, 0.998, 21.773], [-1.59, 4.651, 17.054], [-1.607, 4.667, 19.041], [-0.002, 3.745, 19.74], [0.022, 3.836, 16.321], [-1.648, 4.61, 22.65], [-1.631, 4.675, 24.826], [-0.006, 3.709, 25.36], [-0.007, 3.639, 21.678], [3.247, 1.838, 17.051], [3.233, 1.824, 19.035], [4.813, 0.919, 19.823], [4.753, 0.857, 16.298], [3.217, 1.872, 22.485], [3.119, 1.966, 24.475], [4.847, 1.032, 25.378], [4.839, 1.032, 21.804], [1.629, 4.659, 17.064], [1.611, 4.674, 19.056], [3.232, 3.704, 19.656], [3.243, 3.713, 16.41], [1.645, 4.622, 22.618], [1.636, 4.558, 24.778], [3.236, 3.69, 25.437], [3.234, 3.593, 21.596], [0.073, 1.873, 28.234], [-0.03, 1.869, 30.382], [1.617, 0.905, 30.853], [1.735, 0.91, 27.239], [-1.608, 4.698, 28.029], [-1.639, 4.682, 30.042], [-0.045, 3.784, 30.822], [-0.004, 3.83, 27.328], [3.195, 1.867, 28.144], [3.181, 1.869, 30.12], [4.771, 0.907, 30.812], [4.75, 0.888, 27.538], [1.607, 4.63, 28.102], [1.58, 4.65, 30.096], [3.212, 3.746, 30.758], [3.232, 3.716, 27.431]]}, "run_times": ["r²SCAN+rVV10 relaxation of a strained layer in VASP, 2 runs (4 to 32 atoms): 170 to 2,418 s each on 16 vCPUs (AMD EPYC, Intel Xeon).", "r²SCAN and HSE06 levels of a strained layer in VASP, 2 runs (4 to 32 atoms): 267 to 5,043 s each on 16 vCPUs (AMD EPYC, Intel Xeon).", "r²SCAN levels of a strained layer, without and with spin–orbit coupling, in VASP, 2 runs (4 to 32 atoms): 101 to 886 s each on 16 vCPUs (AMD EPYC, Intel Xeon).", "r²SCAN relaxation of the superlattice in VASP, 2 runs (96 atoms): 1,515 to 1,647 s each on 60 vCPUs (Intel Xeon)."]}